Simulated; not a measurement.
{"formula": "BaIrGa", "space_group": "P6_3/mmc", "property": "optical response and colour of a metal", "method": {"name": "r²SCAN", "program": "dft", "known_error": "In our tests on 21 metals, its reflectance near 633 nm missed the measured one by 4 percentage points in the median, but by 19 to 28 in copper, TiN and AuAl₂, and in an earlier test by 38 in VN."}, "notes": ["The spectrum is that of independent particles, without local fields or spin–orbit coupling. The free electrons' damping isn't calculated, but taken as 0.1 eV. The transitions between bands are smeared by 0.1 eV, and their lifetimes, which would smooth peaks and dips, are left out.", "A reflectance is a flat surface's at normal incidence, and the colour is that of its mirror reflection in daylight. They and ε are means over polarisations. The film is free-standing and has that mean ε, and the sunlight is AM1.5G. The sphere is far smaller than the wavelength, and a value for a range is a mean over photon energy.", "The lowest plasmon is taken as the first energy at which ε₁ rises through zero with an ε₂ under 2, or under 5 if that zero is sharp. The strongest peak of energy loss can lie far higher. Over 8 eV ε₁ often grazes zero, so the plasmon can be many eV wide, and another zero could have counted. Its energy hasn't been tested against measurement."], "caution": "The crystal's structure or ground state is in some doubt; see the notes after the results.", "values": {"unscreened_plasma_energy_of_free_electrons_eV": 3.65, "least_unscreened_plasma_energy_over_polarisations_eV": 2.94, "polarisation_of_plasmon_and_onset": "across c", "lowest_plasmon_eV": 10.75, "interband_onset_eV": null, "reflectance_percent": {"450 nm": 53, "550 nm": 57, "633 nm": 56, "650 nm": 53}, "permittivity_at_633_nm": {"ε1": 6.5, "ε2": 28}, "interband_ε2": {"0.5 eV": 49, "0.75 eV": 40, "1 eV": 24, "1.25 eV": 15, "1.5 eV": 11, "2 eV": 29, "3 eV": 8.6, "5 eV": 2.8}, "colour_CIELAB": {"L*": 80, "a*": -1, "b*": 3, "C*": 3}, "sunlight_absorbed_by_an_opaque_piece_percent": 46, "daylight_through_a_10_nm_film_percent": 21, "width_of_hyperbolic_range_eV": 0.0, "absorption_of_a_small_sphere_in_water_um2_per_um3": {"400 to 700 nm": 17, "700 to 1350 nm": 7.0}, "mean_interband_ε2_from_800_to_2500_nm": 27}, "structure": {"cell": {"a": 4.279, "c": 9.798}, "sites": [["Ba", "2a", 0, 0, 0], ["Ir", "2c", "1/3", "2/3", 0.25], ["Ga", "2d", "1/3", "2/3", 0.75]], "relaxed_in": "r²SCAN", "starting_structure": "a calculated one from the Alexandria database"}, "ground_state": {"method": "r²SCAN", "program": "dft", "energy_above_hull_meV_per_atom": 61, "magnetic_order": "none"}, "notes_on_the_results": {"notes": ["The free electrons' plasma energy is 3.65 eV (4.0 across c and 2.9 along c). The plasmon is given for light polarised across c, where the crystal conducts best. That polarisation's ε₁ first rises through zero at 1.51 eV, but with an ε₂ of 15 that is too damped to count as a plasmon. The lowest zero that is sharp, or has little loss, is the plasmon at 10.75 eV.", "Up to 8 eV, the mean ε₂ of the transitions between bands has local peaks of 51 at 0.6 eV and 29 at 2.0 eV. For light polarised across c, the ε₂ of the transitions between bands is already over 1 at 0.3 eV, the lowest energy that is looked at, so no onset is given. A clear window, in which it stays under 1 just above the plasmon, is looked for only where the plasmon lies under 5 eV.", "At 633 nm, depending on the polarisation, it reflects 59% across c and 49% along c, a contrast of 10 points.", "Between 0.5 and 5 eV, a small sphere of it in water absorbs with its most prominent peak at 1.44 eV, where its cross-section for each volume is 9.0 μm² per μm³ and ε is −2.6 + 15i for the polarisation that absorbs most. By 5 eV that cross-section has risen further, to 131. The sphere's plasmon needs ε₁ near −3.5 and a small ε₂.", "From 2.18 eV to 3.77 eV, ε₁ is negative for one polarisation and positive for another, and that is the widest of several such stretches. But to count as hyperbolic it has to be larger in size than ε₂ in both, and no such range is 0.05 eV wide. Within that stretch it comes nearest at 2.96 eV, where ε is −6.4 + 9.3i across c and 3.1 + 7.9i along c.", "The remaining notes are on the crystal's structure and ground state.", "Another structure of this formula, one from Alexandria in space group P4/nmm, lies 52 meV per atom below the crystal."]}, "run_times": {"this_property": ["r²SCAN single point with independent-particle optics (6 atoms, 500 k-points, 106 bands, k·p interpolation between the k-points): 79 s on 4 vCPUs (Intel Xeon)."]}}